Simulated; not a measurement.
{"formula": "Cs2Ag2MnBr6", "space_group": "R-3m", "property": "effective masses", "method": {"name": "r²SCAN+U+rVV10 without spin–orbit coupling or phonons, as the bare bands' conductivity masses, averaged over each edge's carriers at 300 K", "program": "The DFT code and BoltzTraP2 26.3.1", "known_error": "We have no test on magnets, whose masses depend strongly on the functional and the U."}, "notes": ["A carrier's mass is the harmonic mean over directions.", "The distance to the next band is the least at one k-point, among the states within 0.1 eV of the edge.", "The masses are averaged over magnetic domains.", "The moments are held in their order, which a real crystal may have lost at 300 K. Another order, even of nearly the same energy, can halve or double a heavy mass.", "These masses can depend strongly on the U, and with the same U two codes differed by a quarter in one of our tests. Real carriers in such a crystal may hop as small polarons, which are left out.", "The remaining notes are on the crystal's structure and ground state.", "In our tests on five chlorides and bromides, the gap in r²SCAN with a U was up to 1.5 eV too narrow.", "r²SCAN+U+rVV10 can choose the wrong magnetic order, or give one to a crystal that really has none."], "values": {"electron_mass_mₑ": 0.29, "electron_masses_by_direction_mₑ": {"in the ab plane": 0.24, "along c": 0.44}, "electron_density_of_states_mass_mₑ": 0.29, "effective_density_of_conduction_states_at_300_K_per_cm3": 3.9e+18, "distance_to_the_next_conduction_band_of_its_spin_eV": 1.12, "hole_mass_mₑ": 1.3, "hole_masses_by_direction_mₑ": {"in the ab plane": 1.0, "along c": 3.5}, "hole_density_of_states_mass_mₑ": 2.4, "effective_density_of_valence_states_at_300_K_per_cm3": 9.1e+19, "distance_to_the_next_valence_band_of_its_spin_eV": 0.1}, "structure": {"cell": {"a": 8.074, "c": 19.527}, "sites": [["Cs", "6c", 0, 0, 0.241], ["Ag", "6c", 0, 0, 0.4269], ["Mn", "3a", 0, 0, 0], ["Br", "18h", 0.1499, 0.8501, 0.0851]], "relaxed_in": "r²SCAN+U+rVV10 (U = 1.7 eV on Mn)", "starting_structure": "a calculated one from the Alexandria database"}, "ground_state": {"method": "r²SCAN+U+rVV10", "program": "dft", "energy_above_hull_meV_per_atom": 72, "magnetic_order": "antiferromagnetic"}, "notes_on_the_results": {"notes": ["The magnetic cell is twice as large as the crystal's primitive cell. That folds the bands, so the next band can be the same one, brought from another wavevector."]}, "run_times": {"this_property": ["r²SCAN+U+rVV10 single point with band energies, 6 runs (22 atoms, 64 k-points, spin-polarised): from 44 s (bands at 174 k-points) to 4.4 min (bands at 320 k-points) on 16 vCPUs, summing to 16 min.", "BoltzTraP2, band interpolation and Boltzmann transport (22 atoms, 12 bands, 598 irreducible k-points): 16 s on 4 vCPUs (AMD EPYC).", "Together these used 4.3 vCPU-hours."]}}